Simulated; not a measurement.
{"series": "Reduction of Cu(II) with n × oxalate, at a net charge of +2 − 2n, to Cu(I), with no proton", "what_changes": "the number of ligands, n", "about": "These values are gathered from the members' own records, and the series may have further members that aren't given here. A pair of members is compared in the methods that have both. The methods disagree on it if two put it in opposite orders, each by more than any stated margin, and it's otherwise too close to tell if one is within that margin. Signs are counted likewise. A percentage is null where the mean size is within the margin. Agreement between methods doesn't show that they're right.", "quantities": [{"quantity": "standard potential against the hydrogen electrode, in V, with 12 outer waters", "methods_and_checks": ["Single points in def2-TZVPD and SMD water, with any CCSD(T) in a local approximation (DLPNO) and near its basis limit, on B3LYP-D4's structures and vibrations of the lowest forms that a learned potential proposed, at 25 °C. Any CCSD(T) has ωB97M-V's outer waters. All methods share their arrangements, which scatter by about 6 kJ/mol a solute, so small differences between members may be chance. Against 76 potentials that were measured, or follow from measured constants, ωB97M-V's values with 12 outer waters were 0.20 V off on average (34% of their mean size), with a mean error of +0.12. The other methods' average misses were: PBE0-D3(BJ) 0.19, r²SCAN-D4 0.31, CCSD(T) 0.08 (on 12). Between like-charged cases that differ only in the ion or the ligand, the 104 changes were off by 35% of their measured mean size, and 96% of the 83 of 0.2 V or more had the right sign. Within one oxidation state, the 46 changes were off by 14% of their measured mean size, and 100% of the 35 of 0.2 V or more had the right sign. The check of ωB97M-V, whose marks were 0.3 V, 50% and 85%, was passed."], "members": [{"member": "n = 1", "note": "[Cu(C₂O₄)(H₂O)₄] + e⁻ ⇌ [Cu(C₂O₄)(H₂O)]⁻ + 3 H₂O.", "ωB97M-V": -0.22, "PBE0-D3(BJ)": -0.05, "r²SCAN-D4": -0.39}, {"member": "n = 2", "note": "[Cu(C₂O₄)₂(H₂O)]²⁻ + e⁻ ⇌ [Cu(C₂O₄)₂]³⁻ + H₂O.", "ωB97M-V": -0.43, "PBE0-D3(BJ)": -0.41, "r²SCAN-D4": -0.69}], "agreement": {"margin": 0.05, "all methods": {"on_each_member's_sign": {"agree": 1, "disagree": 0, "too_close_to_tell": 1}, "on_each_pair's_order": {"agree": 1, "disagree": 0}}, "PBE0-D3(BJ) against ωB97M-V": {"on_each_member's_sign": {"agree": 1, "disagree": 0, "too_close_to_tell": 1}, "on_each_pair's_order": {"agree": 1, "disagree": 0}, "mean_difference": 0.095, "mean_absolute_difference_as_percent_of_the_mean_size": 29.2, "mean_absolute_difference_in_changes_between_members_as_percent_of_their_mean_size": 71.4}, "r²SCAN-D4 against ωB97M-V": {"on_each_member's_sign": {"agree": 2, "disagree": 0}, "on_each_pair's_order": {"agree": 1, "disagree": 0}, "mean_difference": -0.215, "mean_absolute_difference_as_percent_of_the_mean_size": 66.2, "mean_absolute_difference_in_changes_between_members_as_percent_of_their_mean_size": 42.9}}}, {"quantity": "standard potential against the hydrogen electrode, in V, with no outer waters", "methods_and_checks": ["Single points in def2-TZVPD and SMD water, with any CCSD(T) in a local approximation (DLPNO) and near its basis limit, on B3LYP-D4's structures and vibrations of the lowest forms that a learned potential proposed, at 25 °C. Each species' form was chosen by ωB97M-V, allowing for outer waters, and so needn't be its lowest without them, or in another method. Against 76 potentials that were measured, or follow from measured constants, ωB97M-V's values with no outer waters were 0.47 V off on average (83% of their mean size), with a mean error of +0.43. The other methods' average misses were: PBE0-D3(BJ) 0.36, r²SCAN-D4 0.27, LC-ωPBE-D3(BJ) 0.44, CCSD(T) 0.29 (on 12). Between like-charged cases that differ only in the ion or the ligand, the 104 changes were off by 29% of their measured mean size, and 99% of the 83 of 0.2 V or more had the right sign. Within one oxidation state, the 46 changes were off by 18% of their measured mean size, and 100% of the 35 of 0.2 V or more had the right sign. The check of ωB97M-V, whose marks were 0.3 V, 50% and 85%, was missed."], "members": [{"member": "n = 1", "note": "[Cu(C₂O₄)(H₂O)₄] + e⁻ ⇌ [Cu(C₂O₄)(H₂O)]⁻ + 3 H₂O.", "ωB97M-V": 0.27, "PBE0-D3(BJ)": 0.07, "r²SCAN-D4": -0.22, "LC-ωPBE-D3(BJ)": 0.35}, {"member": "n = 2", "note": "[Cu(C₂O₄)₂(H₂O)]²⁻ + e⁻ ⇌ [Cu(C₂O₄)₂]³⁻ + H₂O.", "ωB97M-V": -0.43, "PBE0-D3(BJ)": -0.64, "r²SCAN-D4": -0.87, "LC-ωPBE-D3(BJ)": -0.44}], "agreement": {"margin": 0.05, "all methods": {"on_each_member's_sign": {"agree": 1, "disagree": 1}, "on_each_pair's_order": {"agree": 1, "disagree": 0}}, "PBE0-D3(BJ) against ωB97M-V": {"on_each_member's_sign": {"agree": 2, "disagree": 0}, "on_each_pair's_order": {"agree": 1, "disagree": 0}, "mean_difference": -0.205, "mean_absolute_difference_as_percent_of_the_mean_size": 58.6, "mean_absolute_difference_in_changes_between_members_as_percent_of_their_mean_size": 1.4}, "r²SCAN-D4 against ωB97M-V": {"on_each_member's_sign": {"agree": 1, "disagree": 1}, "on_each_pair's_order": {"agree": 1, "disagree": 0}, "mean_difference": -0.465, "mean_absolute_difference_as_percent_of_the_mean_size": 132.9, "mean_absolute_difference_in_changes_between_members_as_percent_of_their_mean_size": 7.1}, "LC-ωPBE-D3(BJ) against ωB97M-V": {"on_each_member's_sign": {"agree": 2, "disagree": 0}, "on_each_pair's_order": {"agree": 1, "disagree": 0}, "mean_difference": 0.035, "mean_absolute_difference_as_percent_of_the_mean_size": 12.9, "mean_absolute_difference_in_changes_between_members_as_percent_of_their_mean_size": 12.9}}}]}